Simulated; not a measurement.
{"property": "the formation energy and dipole of a step, from a vicinal face", "crystal": "bcc W", "terrace": "(110)", "step": "the step along [001]", "vicinal_face": "(310)", "PBEsol_sizes_ang": {"terraces' width": 4.46, "step's period": 3.16, "step's height": 2.23}, "series": ["The step along [001] on W(110), by the terraces' width", "The step along [001] between (110) terraces, on the (310) faces of bcc crystals, by the crystal"], "method": "Plane-wave PAW DFT in VASP 6.6.1, in r²SCAN+rVV10, PBEsol, RPBE and LDA, with the dataset W_sv (made for PBE), a cutoff of 400 eV and 0.3 eV of first-order Methfessel–Paxton smearing, from which the energies are extrapolated to none. In rVV10, b is 11.95. PBEsol relaxed the atoms, keeping their symmetry, until no force passed 0.004 eV/Å, with rough real-space projectors and 45 k-points in the whole zone. Each method's energy is a single point on that structure, stretched to the method's own bulk lattice, on 253 k-points in PBEsol and as dense a mesh in the others. Each slab's energy includes a small correction for the truncation of its Ewald sum. The runs have no spin. There is no spin–orbit, zero-point or thermal term. No reconstruction was tried, though some real faces and edges have one.", "definitions": "A vicinal face is a regular staircase of terraces and steps, each one layer high. The step's energy is the face's energy less that of its terraces, for each period or length of step, so it includes the steps' interaction at this spacing. The terraces' part is read from a straight line through the energies of relaxed flat slabs of 4 to 12 layers, whose single points have 1505 k-points, at as many W atoms for the area projected on the terrace. That fit, and the mean that gives the terrace's work function, weight the thicker slabs more. The dipole is the fall in the work function from the flat terrace's, times the face's area for each period of step and the vacuum's permittivity, and is positive with its positive end outward. Each slab was cut from the bulk crystal with a centre of inversion, so that its two faces are alike, and no atom is held. Lengths are in Å, and atoms are listed from the outermost in. Neighbours are those within 3.28 Å as cut. An atom's move and the mean change in its distances to them are from the slab as cut. Its d centre is the mean energy of its filled d states, relative to the Fermi level.", "known_errors": "This method missed our check against 13 measured step energies, some of which are free energies at high temperature. r²SCAN+rVV10's median error was 17% (PBEsol 11%, LDA 14%, RPBE 41%), within our mark of 20%, but only 61% of clearly different pairs came in the right order, where we asked for 80%. Its eight values on Cu, Ag, Pt and Pb were all within 20%, and two on TiN(100) within 31%. On Nb(110) it was five times the measured value, whose surface probably held oxygen. Its dipoles were 28% under the measured one on Cu(111), and 76% under on Pt(111). In PBEsol tests, steps' energies on Cu(111), Cu(100), Ru(0001), Mo(110) and Ir(111) stayed within ±1.5% in slabs 16 to 24 Å thick. Al's were up to 17% higher at 18 Å than at 24 Å with a denser k-mesh and wider smearing, and their dipoles were up to 3.5 times as large, or of the other sign. From 24 to 36 Å, four of Al's then stayed within ±3%, though their dipoles still moved by 10 to 28%. One on Ir(110) varied by ±9% from 18 to 30 Å, one on Pb(100) by ±10% from 18 to 24 Å, and one on Pb(111) by ±13% from 18 to 36 Å. On wide terraces of Cu and Ag, a k-mesh 1.7 times as dense each way moved them by 1 to 3%. Relaxing in each method moved those on Cu, Ru, Mo and TiN(100) by at most 0.5%. None of 13 steps found a lower structure when shaken in a cell twice as long.", "step_energy_meV_per_period": {"r²SCAN+rVV10": 960, "PBEsol": 902, "RPBE": 817, "LDA": 905}, "step_energy_meV_per_ang": {"r²SCAN+rVV10": 303.0, "PBEsol": 285.7, "RPBE": 255.4, "LDA": 287.9}, "agreement": "The methods agree on its sign, and their range is 16% of their mean.", "changes_in_PBEsol's_energy_per_period_in_numerical_checks": {"a slab about 13 Å thick in place of 18": "+15 meV (2%)", "a k-mesh about 1.25 times as coarse each way": "+2 meV (0%)", "the two flat slabs of the nearest thicknesses in place of the line through all": "-1 meV (0%)"}, "trial_with_spin": "In r²SCAN+rVV10, on the relaxation's k-mesh and begun with 1 μB on each transition-metal atom, the thinner slab kept no moment over 0.05 μB.", "vicinal_face's_surface_energy_J_per_m2": {"r²SCAN+rVV10": 4.427, "PBEsol": 4.114, "RPBE": 3.582, "LDA": 4.177}, "vicinal_face's_work_function_eV": {"r²SCAN+rVV10": 4.19, "PBEsol": 4.17, "RPBE": 3.94, "LDA": 4.37}, "step_dipole_debye_per_period": {"r²SCAN+rVV10": 0.326, "PBEsol": 0.302, "RPBE": 0.31, "LDA": 0.286}, "change_in_PBEsol's_dipole_on_the_thinner_slab": "+0.001 debye (0%)", "in_PBEsol": {"missing_neighbours_per_period_beyond_the_terraces'": 2.0, "estimate_from_the_terrace's_energy_and_square_roots_of_neighbour_counts_meV_per_period": 856, "fall_in_the_step's_energy_by_relaxation_meV_per_period": 244, "slab": {"face": "(310)", "atoms": {"W": 16}, "thickness_in_the_terrace's_layers": 8.0, "cell_ang": [[3.156, 0.0, 0.0], [1.578, 4.991, 0.0], [0.0, 0.0, 27.0]], "upper_face's_atoms_that_lack_neighbours": ["W at 2.37 -0.06 20.78; 8 neighbours; moved by +0.00 -0.06 -0.20; bonds -3.0%; d centre -2.28 eV", "W at 2.37 3.03 19.98; 11 neighbours; moved by +0.00 +0.04 +0.00; bonds -0.8%; d centre -2.61 eV", "W at 0.79 1.01 19.00; 13 neighbours; moved by +0.00 +0.02 +0.01; bonds -0.6%; d centre -3.09 eV"]}}, "terrace's_surface_energy_J_per_m2": {"r²SCAN+rVV10": 3.865, "PBEsol": 3.574, "RPBE": 3.1, "LDA": 3.631}, "terrace's_work_function_eV": {"r²SCAN+rVV10": 4.97, "PBEsol": 4.9, "RPBE": 4.66, "LDA": 5.06}, "bulk_lattices_ang": {"r²SCAN+rVV10": {"a": 3.168}, "PBEsol": {"a": 3.156}, "RPBE": {"a": 3.198}, "LDA": {"a": 3.142}}, "run_times": ["r²SCAN+rVV10 fit of a bulk lattice, in VASP (1 atoms): 93 s on 16 vCPUs (AMD EPYC).", "PBEsol fit of a bulk lattice, in VASP (1 atoms): 35 s on 16 vCPUs (AMD EPYC).", "RPBE fit of a bulk lattice, in VASP (1 atoms): 32 s on 16 vCPUs (AMD EPYC).", "LDA fit of a bulk lattice, in VASP (1 atoms): 31 s on 16 vCPUs (AMD EPYC).", "PBEsol relaxation of a slab, in VASP, 11 runs (4 to 16 atoms): 113 to 1,343 s each on 16 vCPUs (AMD EPYC, Intel Xeon).", "r²SCAN+rVV10 single point of a slab, in VASP, 11 runs (4 to 16 atoms): 203 to 3,182 s each on 16 vCPUs (AMD EPYC, Intel Xeon).", "PBEsol single point of a slab, in VASP, 12 runs (4 to 16 atoms): 134 to 1,195 s each on 16 vCPUs (AMD EPYC, Intel Xeon).", "RPBE single point of a slab, in VASP, 10 runs (4 to 16 atoms): 177 to 1,375 s each on 16 vCPUs (AMD EPYC, Intel Xeon).", "LDA single point of a slab, in VASP, 10 runs (4 to 16 atoms): 132 to 1,572 s each on 16 vCPUs (AMD EPYC)."]}